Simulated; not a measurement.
{"formula": "YScRuSi2", "space_group": "I-4m2", "property": "band gap", "method": {"name": "HSE06, without phonons or spin–orbit coupling", "program": "dft", "known_error": "In our tests HSE06 closed several narrow gaps, of up to 0.3 eV, and an optical one of 0.75 eV. A zero can also be false where the real crystal has a lower symmetry."}, "structure": {"cell": {"a": 4, "c": 11.304}, "sites": [["Y", "2a", 0, 0, 0], ["Sc", "2c", 0, 0.5, 0.25], ["Ru", "2d", 0, 0.5, 0.75], ["Si", "4e", 0, 0, 0.396]], "relaxed_in": "r²SCAN", "starting_structure": "a calculated one from the Alexandria database"}, "values": {"band_gap_eV": 0.0}, "ground_state": {"method": "r²SCAN", "program": "dft", "energy_above_hull_meV_per_atom": 102, "band_gap_eV": 0.0, "magnetic_order": "none"}, "run_times": {"this_property": ["HSE06 single point with band energies (5 atoms, 147 k-points, bands at 6 k-points): 11 s on 16 vCPUs (AMD EPYC)."]}}